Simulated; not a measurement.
{"formula": "BaBiSe3", "space_group": "P2_12_12_1", "property": "electric field gradients and quadrupole couplings", "method": {"name": "r²SCAN+rVV10", "program": "dft", "known_error": "In our tests on 74 crystals, 83 quadrupole couplings of various elements lay typically 10% from the measured ones, and within 25% four times in five, though small ones can be far off."}, "notes": ["The gradients are for atoms at rest. Vzz is the tensor's principal value of largest size. A coupling is the size of eQVzz/h, for the isotope's tabulated quadrupole moment Q (Stone, IAEA, INDC(NDS)-0833, 2021, and for Bi arXiv:2503.19488). A site's number counts its element's sites in the structure's order. The gradients are calculated with harder PAW data than usual, which can change the gradients at elements other than Bi by about a tenth.", "Spin–orbit coupling is left out, which can move the gradients at and beside Bi. In our tests it moved some heavy elements' by next to nothing, and Bi's in Bi₂Se₃ by over half.", "The remaining notes are on the crystal's structure and ground state.", "Without spin–orbit coupling, the gap in r²SCAN+rVV10 of a compound of Pb, Bi or Po can be far wider than the real one, as it is in PbTe and Bi₂Te₃.", "With spin–orbit coupling a gap in r²SCAN+rVV10 is usually too narrow, so it needn't be nearer the real one than the gap without."], "caution": "Some of these results are doubtful; see the notes after them.", "values": {"sites": {"Ba1": {"Vzz_1e21_V_per_m2": 7.49, "asymmetry": 0.44, "isotope": "137Ba", "quadrupole_coupling_size_MHz": 42.8, "highest_NQR_line_MHz": 22.1}, "Ba2": {"Vzz_1e21_V_per_m2": 4.34, "asymmetry": 0.72, "isotope": "137Ba", "quadrupole_coupling_size_MHz": 24.8, "highest_NQR_line_MHz": 13.4}, "Bi1": {"Vzz_1e21_V_per_m2": -23.8, "asymmetry": 0.3, "Vzz_axis": "at 17° to its shortest bond (to Se)", "isotope": "209Bi", "quadrupole_coupling_size_MHz": 243, "highest_NQR_line_MHz": 40.2}, "Bi2": {"Vzz_1e21_V_per_m2": -25.1, "asymmetry": 0.91, "Vzz_axis": "at 16° to its shortest bond (to Se)", "isotope": "209Bi", "quadrupole_coupling_size_MHz": 257, "highest_NQR_line_MHz": 39.7}, "Se1": {"Vzz_1e21_V_per_m2": 64.8, "asymmetry": 0.22}, "Se2": {"Vzz_1e21_V_per_m2": 33.9, "asymmetry": 0.85}, "Se3": {"Vzz_1e21_V_per_m2": -22.3, "asymmetry": 0.66}, "Se4": {"Vzz_1e21_V_per_m2": 20.0, "asymmetry": 0.88}, "Se5": {"Vzz_1e21_V_per_m2": 24.5, "asymmetry": 0.12}, "Se6": {"Vzz_1e21_V_per_m2": 23.1, "asymmetry": 0.11}}}, "structure": {"cell": {"a": 4.407, "b": 16.192, "c": 16.977}, "sites": [["Ba", "4a", 0.2421, 0.0368, 0.3316], ["Ba", "4a", 0.2152, 0.8927, 0.0913], ["Bi", "4a", 0.2408, 0.7173, 0.7044], ["Bi", "4a", 0.249, 0.6286, 0.4692], ["Se", "4a", 0.1553, 0.7652, 0.9338], ["Se", "4a", 0.1631, 0.2923, 0.6851], ["Se", "4a", 0.2018, 0.1775, 0.9047], ["Se", "4a", 0.223, 0.0997, 0.134], ["Se", "4a", 0.2338, 0.5266, 0.0274], ["Se", "4a", 0.232, 0.5657, 0.7717]], "relaxed_in": "r²SCAN+rVV10", "starting_structure": "a measured one from the Crystallography Open Database"}, "ground_state": {"method": "r²SCAN+rVV10", "program": "dft", "energy_above_hull_meV_per_atom": 0, "magnetic_order": "none"}, "notes_on_the_results": {"notes": ["By Löwdin's projections, Bi1's p orbital along the axis of Vzz holds 0.82 electrons, and the two across it 0.76 each on average; Bi2's p orbital along the axis of Vzz holds 0.82 electrons, and the two across it 0.75 each on average. These counts move charge from anions to cations, so they compare only between sites with like neighbours, and to about 0.03 electron. In our tests an imbalance of under 0.2 electron followed the gradient poorly.", "Where the asymmetry is near 1, Vzz's sign and axis say little.", "The remaining notes are on the crystal's structure and ground state.", "The ground state's band edges weren't searched for again with spin–orbit coupling, so its gap with that may be too wide."]}, "run_times": {"this_property": ["r²SCAN+rVV10 single point with electric field gradients (40 atoms, 40 k-points, 800 eV cutoff): 6.6 min on 16 vCPUs (AMD EPYC).", "r²SCAN+rVV10 single point (40 atoms, 40 k-points): 2.0 min on 16 vCPUs (AMD EPYC).", "Together these used 2.3 vCPU-hours."]}}